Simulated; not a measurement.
{"formula": "Ag2NiCrF7", "space_group": "Imma", "property": "band gap and magnetic moments under pressure", "method": {"name": "r²SCAN+U (U = 2.4 eV on Ni and 1 eV on Cr), from cells of slightly less and more volume with the shape and atoms relaxed, at 0 K", "program": "dft", "known_error": "In our tests of r²SCAN on nine mostly stiff crystals without moments, the gap's dE/d ln V was on average 1.0 eV from the measured one and its dE/dP 7 meV per GPa, though a soft crystal's error per GPa can be many times that, and those tests say nothing of a magnet's slopes."}, "notes": ["The remaining notes are on the crystal's structure and ground state.", "In our tests on five chlorides and bromides, the gap in r²SCAN with a U was up to 1.5 eV too narrow. We have tested no fluoride, whose gap may be several eV too narrow.", "r²SCAN+U can choose the wrong magnetic order, or give one to a crystal that really has none."], "caution": "The crystal's structure or ground state is in some doubt; see the notes after the results.", "values": {"gap_slope_with_pressure_meV_per_GPa": -13.9, "gap_slope_with_log_volume_eV": 1.22, "least_direct_gap_slope_with_log_volume_eV": 1.22, "log_moment_slope_with_log_volume": 0.05, "hydrostatic_bulk_modulus_GPa": 87.1}, "structure": {"cell": {"a": 7.351, "b": 10.281, "c": 7.584}, "sites": [["Ag", "4a", 0, 0, 0], ["Ag", "4c", 0.25, 0.25, 0.25], ["Ni", "4b", 0, 0, 0.5], ["Cr", "4d", 0.25, 0.25, 0.75], ["F", "4e", 0, 0.25, 0.8305], ["F", "8h", 0, 0.0961, 0.274], ["F", "16j", 0.2011, 0.1207, 0.5778]], "relaxed_in": "r²SCAN+U (U = 2.4 eV on Ni and 1 eV on Cr)", "starting_structure": "a calculated one from the Materials Project"}, "ground_state": {"method": "r²SCAN+U", "program": "dft", "energy_above_hull_meV_per_atom": 9, "band_gap_eV": 1.95, "magnetic_order": "ferrimagnetic", "kind_of_order_is_decided_in_this_method": false}, "notes_on_the_results": {"notes": ["With 2% less and more volume (steps of 0.02 in ln V), and the shape and atoms relaxed, in the same magnetic order, the pressure changes by +1.83 and −1.65 GPa, which is a bulk modulus of 87.1 GPa. Each 1% of volume changes a by 0.23%, b by 0.30% and c by 0.48%.", "The r²SCAN+U gap changes by −24 meV when squeezed and by +25 meV when stretched, so dE/d ln V is 1.22 eV and dE/dP is −13.9 meV per GPa.", "The gap stays direct, so the least direct gap has nearly the same slope.", "The integral of the spin density's size, which is 0.46 μB per atom, changes by −0.10% when squeezed and by +0.10% when stretched, so d ln m/d ln V is 0.05. The net moment doesn't change.", "The remaining notes are on the crystal's structure and ground state.", "The magnetic order is undecided, since the lowest states are too close to rank with confidence.", "The gap depends on the order: in r²SCAN+U and on the same k-points, another state, with opposed spins and no net moment, has a gap that is 0.21 eV wider."]}, "run_times": {"this_property": ["r²SCAN+U relaxation in a fixed cell, 6 runs (22 atoms, 5×5×5 k-mesh, spin-polarised): from 25 s (1 step) to 51 s (4 steps) on 16 vCPUs (AMD EPYC), summing to 3.4 min.", "r²SCAN+U single point with band energies, 3 runs (22 atoms, 5×5×5 k-mesh, bands at 18 k-points, spin-polarised): 20 to 26 s each on 16 vCPUs (AMD EPYC), summing to 68 s.", "Together these used 72 vCPU-minutes."]}}